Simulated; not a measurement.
{"formula": "Cs2Hg2SnCl4", "space_group": "I4/mmm", "property": "relaxed structure and formation energy", "method": {"name": "r²SCAN+rVV10", "program": "dft"}, "notes": ["A learned potential took the relaxation's first steps, and DFT finished it. No distortion of lower symmetry was looked for, except any that an order of spins or orbitals brings, so the crystal may be unstable against one.", "The values with spin–orbit coupling rest on a further run, with no atom moved. All the others leave it out.", "The hull is built from a list of measured and predicted phases of these elements, in the same method. Most of those were relaxed by a learned potential and then loosely by DFT, which in a few left the potential's cell as it was.", "The states at the Fermi level are averaged over about 0.1 eV.", "Our list of phases has no other structure of this formula, so none was compared."], "structure": {"cell": {"a": 8.193, "c": 8.452}, "sites": [["Cs", "4d", 0, 0.5, 0.25], ["Hg", "4e", 0, 0, 0.3369], ["Sn", "2a", 0, 0, 0], ["Cl", "8h", 0.2374, 0.2374, 0]], "relaxed_in": "r²SCAN+rVV10", "before_relaxation": {"source": "a calculated one from the Alexandria database", "space_group": "I4/mmm", "cell": {"a": 8.405, "c": 8.916}, "sites": [["Cs", "4d", 0, 0.5, 0.25], ["Hg", "4e", 0, 0, 0.3357], ["Sn", "2a", 0, 0, 0], ["Cl", "8h", 0.2344, 0.2344, 0]]}}, "values": {"formation_energy_eV_per_atom": -1.427, "energy_above_hull_meV_per_atom": 51, "cohesive_energy_eV_per_atom": 2.73, "band_gap_eV": 0.0, "states_at_fermi_level_per_eV_per_atom": 0.05, "unenhanced_sommerfeld_coefficient_mJ_per_K2_per_mol_of_atoms": 0.13, "density_g_per_cm3": 5.43, "volume_Å3_per_atom": 31.52, "magnetic_order": "none", "formation_energy_with_spin_orbit_eV_per_atom": -1.418, "band_gap_with_spin_orbit_eV": 0.0, "states_at_fermi_level_with_spin_orbit_per_eV_per_atom": 0.07, "dimensions_of_bonding": 3, "is_polar": false, "nearest_neighbours_Å": {"Sn–Cl": 2.75, "Hg–Hg": 2.76, "Cs–Cl": 3.59}, "neighbours": {"Cs": "8 Cl at 3.59 Å [CsCl₈ cube]", "Hg": "1 Hg at 2.76 Å and 1 Sn at 2.85 Å (Hg–Hg–Sn 180°)", "Sn": "4 Cl at 2.75 Å and 2 Hg at 2.85 Å", "Cl": "1 Sn at 2.75 Å and 4 Cs at 3.59 Å"}, "lowest_mixture_of_other_formulas": [{"formula": "CsSnCl3", "space_group": "P2_1/c", "share_of_atoms": 0.556, "formation_energy_eV_per_atom": -1.724, "structure_is_from": "the Materials Project"}, {"formula": "CsCl", "space_group": "Pm-3m", "share_of_atoms": 0.222, "formation_energy_eV_per_atom": -2.341, "structure_is_from": "the Materials Project"}, {"formula": "Hg", "share_of_atoms": 0.222}], "energy_above_that_mixture_meV_per_atom": 51}, "notes_on_the_results": {"notes": ["The formation energy is relative to bcc Cs, solid Hg, grey Sn and Cl₂ molecules.", "No lower state came from starting with parallel spins.", "It has no gap, as the valence and conduction bands overlap, by at least 0.22 eV.", "With spin–orbit coupling it has no gap, as the valence and conduction bands overlap by at least 0.33 eV. Without it there is none, as they overlap by at least 0.22 eV. The two overlaps come from different k-points, so a change in them needn't all be the coupling's."], "on_the_method": {"known_error": "On compounds with a large volume per atom in our tests, it missed measured formation enthalpies by 0.06 eV per atom and volumes by 1.7% on average. Its competing phases and elements may have used any of our builds. Put on one zero, their energies agreed within 0.13 meV per atom in nine of ten, but about one magnetic run in fifty ended in another state."}}, "run_times": {"relaxation_and_ground_state": ["The learned potential PET-MAD, first guess at the structure, which DFT may not use (9 atoms): 9 s on 4 vCPUs (AMD EPYC).", "r²SCAN+rVV10 single point, 6 runs (9 atoms): from 11 s (5×5×5 k-mesh, light settings) to 27 s (7×7×7 k-mesh) on 4 vCPUs (Intel Xeon), summing to 2.0 min.", "r²SCAN+rVV10 relaxation (9 atoms, 5×5×5 k-mesh, 6 steps): 4 s on 16 vCPUs (AMD EPYC).", "r²SCAN+rVV10 single point with band energies, 2 runs (9 atoms, 5×5×5 k-mesh): 7 s (bands at 61 k-points) and 29 s (bands at 250 k-points) on 16 vCPUs (Intel Xeon).", "r²SCAN+rVV10 single point with band energies, 2 runs (9 atoms, 5×5×5 k-mesh): 14 s (bands at 11 k-points) and 21 s (bands at 22 k-points) on 4 vCPUs (Intel Xeon).", "r²SCAN+rVV10 single point with density of states (9 atoms, 4×4×4 k-mesh, 8×8×8 k-mesh for the density of states): 23 s on 4 vCPUs (Intel Xeon).", "r²SCAN+rVV10+SOC single point with density of states (9 atoms, 4×4×4 k-mesh, 8×8×8 k-mesh for the density of states): 43 s on 16 vCPUs (Intel Xeon).", "r²SCAN+rVV10+SOC single point with band energies (9 atoms, 4×4×4 k-mesh, bands at 9 k-points): 5 s on 16 vCPUs (AMD EPYC).", "Together these used 36 vCPU-minutes."]}}